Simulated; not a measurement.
{"formula": "Ca2LaUO6", "space_group": "Pc", "property": "magnetic ground state among collinear orders", "method": {"name": "r²SCAN+U (U = 1 eV on uranium)", "program": "dft", "known_error": "On oxides and halides of Ce and uranium we have tested it on only two measured magnets, which are too few to give its error."}, "notes": ["The moments are spins alone, and a site's is that within a sphere whose radius is about 0.4 of its atom's shortest bond.", "The values with spin–orbit coupling rest on a further run, with no atom moved and the spins started along c. All the others leave it out. A small change in an actinide's spin doesn't show that the coupling matters little.", "The moments on uranium are the spins alone, without the orbital moment, which opposes the spin and is usually as large or larger. The real moments on uranium, and their order, may be quite different, or they may vanish.", "In our tests on UO₂, CeO₂ and CeF₃, the gap in r²SCAN+U was about 1 to 3 eV too narrow (against the measured gaps in Chen and Kaltsoyannis, J. Phys. Chem. C 126, 11426, 2022; Lukens et al., Chemical Science, 2023; and Itoh et al., Journal of Luminescence, 2009).", "With spin–orbit coupling a gap in r²SCAN+U is usually too narrow, so it needn't be nearer the real one than the gap without."], "caution": "Some of these results are doubtful; see the notes after them.", "values": {"magnetic_order": "ferromagnetic", "kind_of_order_is_decided_in_this_method": false, "net_moment_μB_per_formula_unit": 1.0, "magnetisation_T": 0.078, "site_moments_μB": {"U": 0.88}, "with_spin_orbit": {"sizes_of_spin_moments_μB": {"U": 0.82}, "net_spin_moment_μB_per_formula_unit": 0.95}, "without_it_on_the_same_k_points": {"sizes_of_spin_moments_μB": {"U": 0.88}, "net_spin_moment_μB_per_formula_unit": 1.0}, "list_of_orders": [{"order": "parallel spins", "energy_meV_per_magnetic_atom": 0}, {"order": "spins opposed in all of the U–U pairs at 5.83 Å, none at 5.93 Å, none at 5.98 Å and none at 6.04 Å", "energy_meV_per_magnetic_atom": 0.1}, {"order": "spins opposed in none of the U–U pairs at 5.83 Å, half at 5.93 Å, half at 5.98 Å and all at 6.04 Å", "energy_meV_per_magnetic_atom": 0.1}, {"order": "spins opposed in none of the U–U pairs at 5.83 Å, all at 5.93 Å, none at 5.98 Å and all at 6.04 Å", "energy_meV_per_magnetic_atom": 0.1}]}, "structure": {"cell": {"a": 5.825, "b": 6.042, "c": 10.254, "beta": 124.15}, "sites": [["Ca", "2a", 0, 0.2007, 0], ["Ca", "2a", 0.2276, 0.2476, 0.744], ["La", "2a", 0.4582, 0.3048, 0.489], ["U", "2a", 0.7267, 0.246, 0.2423], ["O", "2a", 0.0872, 0.0677, 0.3031], ["O", "2a", 0.3715, 0.4304, 0.1848], ["O", "2a", 0.4655, 0.045, 0.664], ["O", "2a", 0.6215, 0.3125, 0.0061], ["O", "2a", 0.8348, 0.1806, 0.4803], ["O", "2a", 0.9886, 0.4616, 0.8219]], "relaxed_in": "r²SCAN+U (U = 1 eV on uranium)", "starting_structure": "a guess, made by putting other elements into another crystal's structure, and relaxing or resizing it with learned potentials"}, "ground_state": {"method": "r²SCAN+U", "program": "dft", "energy_above_hull_meV_per_atom": 13}, "notes_on_the_results": {"notes": ["By their coarse meshes of k-points, the list's energies can be several meV off.", "The lowest orders that were compared lie within 1 meV per magnetic atom of each other, so in this method the crystal would order only below about 10 K, if at all, unless other pairs of spins couple more strongly.", "The magnetic order is undecided, since the lowest states are too close to rank with confidence. One of them has opposed spins and no net moment, and the values are for another.", "This is the lowest state found from 13 collinear starts. The list's distances and energies, per U, are from rougher runs with fewer k-points, on the structure relaxed from parallel spins. With the full k-points, and relaxed only where that promised a gain, the best other state lies within 0.1 meV per U of it. The gap depends on the order: in r²SCAN+U and on the same k-points, another state, with opposed spins and no net moment, has a gap that is 0.10 eV wider. The list leaves out further states, from +0.1 up.", "The electrons with a U may settle in several states, and this is the lowest that a search found in this cell."]}}